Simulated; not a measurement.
{"formula": "IrPd5Al6", "space_group": "Immm", "property": "optical response and colour of a metal", "method": {"name": "r²SCAN", "program": "dft", "known_error": "In our tests on 21 metals, its reflectance near 633 nm missed the measured one by 4 percentage points in the median, but by 19 to 28 in copper, TiN and AuAl₂, and in an earlier test by 38 in VN."}, "notes": ["The spectrum is that of independent particles, without local fields or spin–orbit coupling. The free electrons' damping isn't calculated, but taken as 0.1 eV. The transitions between bands are smeared by 0.1 eV, and their lifetimes, which would smooth peaks and dips, are left out.", "A reflectance is a flat surface's at normal incidence, and the colour is that of its mirror reflection in daylight. They and ε are means over polarisations. The film is free-standing and has that mean ε, and the sunlight is AM1.5G. The sphere is far smaller than the wavelength, and a value for a range is a mean over photon energy. The dip is the lowest clear local minimum from 390 to 750 nm, and its place is only rough.", "The lowest plasmon is taken as the first energy at which ε₁ rises through zero with an ε₂ under 2, or under 5 if that zero is sharp. The strongest peak of energy loss can lie far higher. Over 8 eV ε₁ often grazes zero, so the plasmon can be many eV wide, and another zero could have counted. Its energy hasn't been tested against measurement."], "values": {"unscreened_plasma_energy_of_free_electrons_eV": 5.9, "least_unscreened_plasma_energy_over_polarisations_eV": 5.49, "polarisation_of_plasmon_and_onset": "along a", "lowest_plasmon_eV": 19.15, "interband_onset_eV": null, "reflectance_percent": {"450 nm": 26, "550 nm": 49, "633 nm": 74, "650 nm": 78}, "permittivity_at_633_nm": {"ε1": -7.5, "ε2": 3.9}, "dip_in_reflectance": {"wavelength_nm": 460, "reflectance_percent": 26}, "interband_ε2": {"0.5 eV": 123, "0.75 eV": 46, "1 eV": 21, "1.25 eV": 9.7, "1.5 eV": 5.1, "2 eV": 3.5, "3 eV": 7.0, "5 eV": 5.3}, "plasmonic_quality_−ε1/ε2_at_633_nm": 1.9, "colour_CIELAB": {"L*": 76, "a*": 14, "b*": 30, "C*": 33}, "sunlight_absorbed_by_an_opaque_piece_percent": 29, "daylight_through_a_10_nm_film_percent": 62, "width_of_hyperbolic_range_eV": 0.0, "absorption_of_a_small_sphere_in_water_um2_per_um3": {"400 to 700 nm": 32, "700 to 1350 nm": 2.3}, "mean_interband_ε2_from_800_to_2500_nm": 33}, "structure": {"cell": {"a": 4.32, "b": 6.042, "c": 12.96}, "sites": [["Ir", "2a", 0, 0, 0], ["Pd", "2d", 0.5, 0, 0.5], ["Pd", "4i", 0, 0, 0.3326], ["Pd", "4j", 0.5, 0, 0.1681], ["Al", "4h", 0, 0.2547, 0.5], ["Al", "8l", 0, 0.2478, 0.1646]], "relaxed_in": "r²SCAN", "starting_structure": "a calculated one from the Alexandria database"}, "ground_state": {"method": "r²SCAN", "program": "dft", "energy_above_hull_meV_per_atom": 47, "magnetic_order": "none"}, "notes_on_the_results": {"notes": ["The free electrons' plasma energy is 5.90 eV (6.2 along a, 6.0 along b and 5.5 along c). The plasmon is given for light polarised along a, where the crystal conducts best. That polarisation's ε₁ first rises through zero at 2.48 eV, but with an ε₂ of 4.3 that is too damped to count as a plasmon. With such a loss a zero counts only if its width is under a fifth of its energy, and this one's width is 0.74 eV. The lowest zero that is sharp, or has little loss, is the plasmon at 19.15 eV.", "Up to 8 eV, the mean ε₂ of the transitions between bands has a local peak of 9.8 at 3.5 eV. For light polarised along a, the ε₂ of the transitions between bands is already over 1 at 0.3 eV, the lowest energy that is looked at, so no onset is given. A clear window, in which it stays under 1 just above the plasmon, is looked for only where the plasmon lies under 5 eV.", "At 633 nm, depending on the polarisation, it reflects 77% along a, 68% along b and 77% along c, a contrast of 9 points.", "Between 0.5 and 5 eV, a small sphere of it in water absorbs with its most prominent peak at 2.24 eV, where its cross-section for each volume is 58 μm² per μm³ and ε is −3.4 + 3.8i for the polarisation that absorbs most. The sphere's plasmon needs ε₁ near −3.5 and a small ε₂.", "From 3.93 eV to 4.22 eV, ε₁ is negative for one polarisation and positive for another, and that is the widest of several such stretches. But to count as hyperbolic it has to be larger in size than ε₂ in both, and no such range is 0.05 eV wide. Within that stretch it comes nearest at 4.05 eV, where ε is 0.20 + 9.0i along a, 0.59 + 9.3i along b and −0.54 + 8.6i along c.", "The remaining notes are on the crystal's structure and ground state.", "The crystal's relaxation began in space group C2/m with 12 atoms in the primitive cell, and ended within 0.03 Å of the higher symmetry of space group Immm."]}, "run_times": {"this_property": ["r²SCAN single point with independent-particle optics (12 atoms, 360 k-points, 180-point k-mesh for the optics, 148 bands, k·p interpolation between the k-points): 55 s on 16 vCPUs (AMD EPYC)."]}}